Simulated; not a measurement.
{"formula": "Pb2MnAlO2(BO3)2", "space_group": "P2_1/c", "property": "magnetocrystalline anisotropy and orbital moments", "method": {"name": "r²SCAN with spin–orbit coupling, in the projected form, by second variation, without the spins' canting", "program": "dft", "known_error": "Our tests hardly cover such a crystal, and so don't give its error. r²SCAN has no unique form for spins that can tilt. On 60 random magnets with small cells, in the DFT code but with older PAW data and coarser k-meshes, the spin–orbit part in its multicollinear form, which we trust less, differed from the projected form's by a median of 21%, and had the other sign for 6."}, "notes": ["The anisotropy field is 2K/M, the magnetic hardness is √(K/μ₀M²), and the bound on the energy product is for a coercivity as large as that field.", "With so heavy an element, second variation can be a third off a self-consistent result.", "The anisotropy is for 0 K, and includes the dipolar energy. We haven't tested the orbital moments against measurements.", "An element's sites are numbered as they come in the structure.", "The remaining notes are on the crystal's structure and ground state.", "In our tests on oxides, the gap in r²SCAN with a U missed measured ones by 0.5 eV on average, and was about as often too wide as too narrow.", "r²SCAN+U can choose the wrong magnetic order, or give one to a crystal that really has none."], "caution": "Some of these results are doubtful; see the notes after them.", "structure": {"cell": {"a": 5.922, "b": 6.993, "c": 9.924, "beta": 124.27}, "sites": [["Pb", "4e", 0.094, 0.0668, 0.3593], ["Mn", "2a", 0, 0, 0], ["Al", "2b", 0.5, 0, 0], ["B", "4e", 0.5025, 0.7195, 0.2377], ["O", "4e", 0.1484, 0.098, 0.8897], ["O", "4e", 0.2242, 0.1694, 0.1868], ["O", "4e", 0.3685, 0.6653, 0.3092], ["O", "4e", 0.3753, 0.6825, 0.5941]], "relaxed_in": "r²SCAN+U (U = 1.7 eV on Mn)", "starting_structure": "a calculated one from the Materials Project"}, "values": {"anisotropy_constant_MJ_per_m3": 0.13, "anisotropy_energy_meV_per_magnetic_atom": 0.14, "easy_axis": "b", "hard_axis": "[0.06 0 1]", "direction_is_clear_of_the_known_error": null, "anisotropy_field_T": 1.2, "magnetic_hardness_parameter": 1.48, "bound_on_the_energy_product_kJ_per_m3": 15, "spin_magnetisation_T": 0.27, "orbital_moments_μB": {"spins along b": {"Mn": -0.017}, "spins along [1 0 0.32]": {"Mn": -0.017}}}, "ground_state": {"method": "r²SCAN+U", "program": "dft", "energy_above_hull_meV_per_atom": 0, "magnetic_order": "ferromagnetic"}, "notes_on_the_results": {"notes": ["These values may be far off, even in sign, since it is an insulator whose Mn has 4 of one spin's d orbitals, and none of the other's, over 80% full.", "Spin–orbit coupling is added to the collinear state by second variation. In r²SCAN the spin moments within atomic spheres are Mn 3.24, O4 0.04 μB. This calculation leaves out the U, so its moments and gap differ from the ground state's. Without spin–orbit coupling, and on a rough k-mesh, the gap is about 1.3 eV.", "The easiest direction comes out as b. Spins along [1 0 0.32] cost 0.139 meV per magnetic atom more, and along [0.06 0 1], the hardest, 0.462. The barrier between the first two is K = 0.132 MJ/m³. In our tests on insulators semilocal functionals have missed by as much as this K, so which direction is easiest is in some doubt.", "In meV per magnetic atom, the energy along [1 0 0.32] less that along b is made of +0.143 from spin–orbit coupling in second variation and −0.003 from the dipolar fields between the atoms (without a sample's shape). Half the change in each element's spin–orbit energy is Pb +0.114, Mn +0.032, Al +0.000, B +0.000, O +0.006. That splits what two elements cause together equally between them, and would add up to the first part if second order were exact.", "Orbital moments are means over a site's atoms, projected on orthogonalised (Löwdin) atomic orbitals, in second variation, and positive where parallel to the atom's spin.", "The dipolar part is summed over the spin density of the run without spin–orbit coupling. It leaves out each atom's field on itself, taking an atom to be all the points that lie nearest to it. With touching spheres as the atoms, it would be +0.002 meV per magnetic atom, in place of −0.003.", "In its projected form, r²SCAN sees the spin density only along the direction that is being tested, so a tilt of the spins away from that direction has no exchange field. Symmetry lets the spins cant when they lie along some of these directions. The projected form leaves out the energy of that canting, which can exceed the whole anisotropy, and reverse its sign. Second variation in the multicollinear form, which includes canting but can also give an ion a false anisotropy, above all one of spin ½, would make the whole energy along [1 0 0.32] less that along b +0.108 meV per magnetic atom, in place of +0.139.", "The finest k-mesh has 288 points, with a smearing of 0.05 eV. The directions are compared by their free energies at that smearing. The PAW data and the cutoff, of 594 eV, are the defaults of the DFT code."]}, "run_times": {"this_property": ["r²SCAN single point (28 atoms, 36 k-points, spin-polarised): 28 s on 4 vCPUs (Intel Xeon).", "NumPy and SciPy, dipolar sum over the spin density: 27 s on 4 vCPUs (Intel Xeon).", "r²SCAN single point with force-theorem magnetic anisotropy, continued from the converged state, 2 runs (28 atoms, 36 k-points, 288-point k-mesh for the non-self-consistent bands, spin-polarised): 4.1 to 5.2 min each on 4 vCPUs (Intel Xeon).", "Together these used 41 vCPU-minutes."]}}